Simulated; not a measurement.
{"formula": "Li3Rh3GeO8", "space_group": "R-3m", "property": "effective masses", "method": {"name": "r²SCAN without spin–orbit coupling or phonons, as the bare bands' conductivity masses, averaged over each edge's carriers at 300 K", "program": "The DFT code and BoltzTraP2 26.3.1"}, "notes": ["A carrier's mass is the harmonic mean over directions.", "The distance to the next band is the least at one k-point, among the states within 0.1 eV of the edge.", "Coordinates of k are in the reciprocal axes of the conventional cell.", "The remaining notes are on the crystal's structure and ground state.", "In our tests on compounds of Rh, Ir, Pd, Pt or Au with oxygen or a halogen, the gap in r²SCAN was typically 30 to 50% narrower than HSE06's, which may itself be too wide."], "caution": "Some of these results are doubtful; see the notes after them.", "structure": {"cell": {"a": 5.975, "c": 14.434}, "sites": [["Li", "9d", 0.5, 0, 0.5], ["Rh", "9e", 0.5, 0, 0], ["Ge", "3a", 0, 0, 0], ["O", "6c", 0, 0, 0.2571], ["O", "18h", 0.1546, 0.8454, 0.0718]], "relaxed_in": "r²SCAN", "starting_structure": "a calculated one from the Alexandria database"}, "values": {"electron_mass_mₑ": 1.1, "electron_masses_by_direction_mₑ": {"in the ab plane": 0.87, "along c": 3.0}, "electron_density_of_states_mass_mₑ": 2.8, "effective_density_of_conduction_states_at_300_K_per_cm3": 1.2e+20, "conduction_bottom_at": "zone-boundary point k = (0, 0.5, 1)", "distance_to_the_next_conduction_band_eV": 0.33, "hole_mass_mₑ": 3.5, "hole_masses_by_direction_mₑ": {"in the ab plane": 3.1, "along c": 4.8}, "hole_density_of_states_mass_mₑ": 7.5, "effective_density_of_valence_states_at_300_K_per_cm3": 5.1e+20, "valence_top_at": "zone-boundary point k = (0, 0.5, 1)", "distance_to_the_next_valence_band_eV": 0.05}, "ground_state": {"method": "r²SCAN", "program": "dft", "energy_above_hull_meV_per_atom": 26, "magnetic_order": "none"}, "notes_on_the_results": {"notes": ["The gap of these bands, 1.75 eV, is well under HSE06's with spin–orbit coupling, 3.26, but HSE06 can overstate the gaps of such compounds, so either may be the nearer."], "on_the_method": {"known_error": "We have no test on bands as narrow as its holes', whose masses depend strongly on the functional, and whose real carriers often hop as small polarons."}}, "run_times": {"this_property": ["r²SCAN single point with band energies (15 atoms, 4×4×4 k-mesh, bands at 44 k-points): 15 s on 4 vCPUs (Intel Xeon).", "r²SCAN single point with band energies, 4 runs (15 atoms, 4×4×4 k-mesh): from 8 s (bands at 260 k-points) to 25 s (bands at 232 k-points) on 16 vCPUs (Intel Xeon), summing to 64 s.", "BoltzTraP2, band interpolation and Boltzmann transport (15 atoms, 7 bands, 512 irreducible k-points): 7 s on 4 vCPUs (AMD EPYC).", "Together these used 19 vCPU-minutes."]}}